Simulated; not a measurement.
{"formula": "Zr8Co2Ru", "space_group": "C2/m", "property": "optical response and colour of a metal", "method": {"name": "r²SCAN", "program": "dft", "known_error": "In our tests on 21 metals, its reflectance near 633 nm missed the measured one by 4 percentage points in the median, but by 19 to 28 in copper, TiN and AuAl₂, and in an earlier test by 38 in VN."}, "notes": ["The spectrum is that of independent particles, without local fields or spin–orbit coupling. The free electrons' damping isn't calculated, but taken as 0.1 eV. The transitions between bands are smeared by 0.1 eV, and their lifetimes, which would smooth peaks and dips, are left out.", "A reflectance is a flat surface's at normal incidence, and the colour is that of its mirror reflection in daylight. They and ε are means over polarisations. The film is free-standing and has that mean ε, and the sunlight is AM1.5G. The sphere is far smaller than the wavelength, and a value for a range is a mean over photon energy.", "The lowest plasmon is taken as the first energy at which ε₁ rises through zero with an ε₂ under 2, or under 5 if that zero is sharp. The strongest peak of energy loss can lie far higher. Over 8 eV ε₁ often grazes zero, so the plasmon can be many eV wide, and another zero could have counted. Its energy hasn't been tested against measurement.", "The remaining notes are on the crystal's structure and ground state.", "r²SCAN puts the magnetic metals Cr, Fe and Co too low in energy beside many of their compounds, so one that has been made can seem unstable, most of all where that element is among its competing phases."], "structure": {"cell": {"a": 16.52, "b": 4.658, "c": 6.002, "beta": 109.86}, "sites": [["Zr", "4i", 0.0922, 0, 0.4763], ["Zr", "4i", 0.1766, 0, 0.0116], ["Zr", "4i", 0.3017, 0, 0.6554], ["Zr", "4i", 0.4682, 0, 0.2204], ["Co", "4i", 0.3296, 0, 0.2618], ["Ru", "2a", 0, 0, 0]], "relaxed_in": "r²SCAN", "starting_structure": "a calculated one from the Alexandria database"}, "values": {"unscreened_plasma_energy_of_free_electrons_eV": 2.37, "least_unscreened_plasma_energy_over_polarisations_eV": 1.96, "polarisation_of_plasmon_and_onset": "in the direction in which the crystal conducts best", "lowest_plasmon_eV": 16.32, "interband_onset_eV": null, "reflectance_percent": {"450 nm": 55, "550 nm": 55, "633 nm": 57, "650 nm": 57}, "permittivity_at_633_nm": {"ε1": 3.5, "ε2": 27}, "interband_ε2": {"0.5 eV": 62, "0.75 eV": 53, "1 eV": 41, "1.25 eV": 38, "1.5 eV": 34, "2 eV": 26, "3 eV": 20, "5 eV": 9.9}, "colour_CIELAB": {"L*": 80, "a*": 0, "b*": 1, "C*": 1}, "sunlight_absorbed_by_an_opaque_piece_percent": 41, "daylight_through_a_10_nm_film_percent": 17, "width_of_hyperbolic_range_eV": 0.0, "absorption_of_a_small_sphere_in_water_um2_per_um3": {"400 to 700 nm": 11, "700 to 1350 nm": 3.9}, "mean_interband_ε2_from_800_to_2500_nm": 44}, "ground_state": {"method": "r²SCAN", "program": "dft", "energy_above_hull_meV_per_atom": 73, "magnetic_order": "none"}, "notes_on_the_results": {"notes": ["The free electrons' plasma energy is 2.37 eV (2.7 at 13° from c, 2.4 along b and 2.0 at 32° from a). The plasmon is given for light polarised in the direction in which the crystal conducts best. That polarisation's ε₁ first rises through zero at 0.34 eV, but with an ε₂ of 87 that is too damped to count as a plasmon. The lowest zero that is sharp, or has little loss, is the plasmon at 16.32 eV.", "For light polarised in the direction in which the crystal conducts best, the ε₂ of the transitions between bands is already over 1 at 0.3 eV, the lowest energy that is looked at, so no onset is given. A clear window, in which it stays under 1 just above the plasmon, is looked for only where the plasmon lies under 5 eV.", "At 633 nm, by axis, ε is −0.54 + 28i along b, 2.0 + 27i at 25° from a and 9.0 + 25i at 45° from c. Depending on the polarisation, the reflectance runs from 53 to 59%, a contrast of 6 points.", "The absorption of a small sphere of it in water has no strong, clear peak between 0.5 and 5 eV, but rises to 52 μm² per μm³ by 5 eV. The sphere's plasmon needs ε₁ near −3.5 and a small ε₂.", "From 2.19 eV to 3.16 eV, ε₁ is negative for one polarisation and positive for another, and that is the widest of several such stretches. But to count as hyperbolic it has to be larger in size than ε₂ in both, and no such range is 0.05 eV wide. Within that stretch it comes nearest at 2.84 eV, where ε is −2.0 + 20i at 19° from a and 1.9 + 22i at 39° from c."]}, "run_times": {"this_property": ["r²SCAN single point with independent-particle optics (11 atoms, 315 k-points, 192 bands, k·p interpolation between the k-points): 82 s on 16 vCPUs (AMD EPYC)."]}}